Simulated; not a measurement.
{"formula": "Ba2CaZn2", "space_group": "P4/mbm", "property": "Bader charges", "method": {"name": "r²SCAN, with Bader's analysis of the density", "program": "our DFT code", "known_error": "In our tests on over 100 crystals, our DFT code's and VASP's mean charges of an element differed by 0.01 e in the median, and by about 0.3 e at most, in perchlorates, where our DFT code's match a calculation with all the electrons."}, "notes": ["A Bader charge is not an oxidation state: in a salt it's usually smaller, and in an alloy it also counts how the atoms share the space.", "Our own script averages the atoms' charges, and gives any maximum of the density on a bond between two like atoms of a non-metal or metalloid to those atoms."], "caution": "Some of these results are doubtful; see the notes after them.", "structure": {"cell": {"a": 9.152, "c": 4.428}, "sites": [["Ba", "4g", 0.1549, 0.6549, 0], ["Ca", "2b", 0, 0, 0.5], ["Zn", "4h", 0.3615, 0.8615, 0.5]], "relaxed_in": "r²SCAN", "starting_structure": "a calculated one from the Alexandria database"}, "values": {"mean_charges_e": null}, "ground_state": {"method": "r²SCAN", "program": "our DFT code", "energy_above_hull_meV_per_atom": 90, "magnetic_order": "ferromagnetic", "kind_of_order_is_decided_in_this_method": false}, "notes_on_the_results": {"notes": ["A run for this analysis departs from the ground state's: a moment differs by 0.39 μB. So one of the two isn't converged, or they are in different states. For that reason its figures, which follow, don't count as the crystal's values.", "Bader charges, in e, as each element's mean: Ba +0.99, Ca +0.81 and Zn −1.39.", "The atoms' regions have mean volumes, in Å³, of: Ba 33.7, Ca 30.4 and Zn 43.8.", "The remaining notes are on the crystal's structure and ground state.", "The magnetic order is undecided, since a rougher run with opposed spins, which are slight within the atomic spheres, ended near or below parallel spins and wasn't followed up. DFT often gives a metal weak moments that the real one lacks, so this one's may not be real."]}, "run_times": {"this_property": ["Our DFT code, r²SCAN single point with Bader charges, 2 runs (10 atoms, 252 k-points, spin-polarised): 56 to 82 s each on 16 vCPUs."]}}